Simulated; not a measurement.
{"material": "ScSi on AlSb(110)", "family": "semiconductors under one contact", "design": {"semiconductor": "AlSb", "face": "(110)", "contact": "ScSi"}, "name": "ScSi on AlSb(110)", "semiconductor": "AlSb", "semiconductor_face": "(110)", "contact": "ScSi", "contact_structure": "CrB type", "contact_space_group": "Cmcm", "spin": "none, so any magnetic order is left out", "terminating_element": null, "segregated_element": null, "method": "Periodic cells of alternating semiconductor and contact, each with two interfaces and its own orientation of the contact, which takes the strain. The learned potential PET-MAD chose each cell's endings and arrangement. Our DFT code then relaxed all but the semiconductor's middle in r²SCAN (PAW, 480 eV). A barrier joins r²SCAN's Fermi level to the bulk's HSE06 band edges through the electrostatic potential in that middle, with spin–orbit coupling in the valence edge. It and the interface energy are means of the cell's two interfaces. The interface energy is against the bulk semiconductor and the strained contact, whose strain energy is the learned potential's, at the chemical potentials given, which are in the middle of any range that is left free, and against the pure element for any added atoms. That with no reservoir has each cell at the potentials that favour it least, of those that the two crystals allow. A relaxation has settled once its forces are under 0.12 eV/Å and the next step promises under 0.03 eV, or once they are under 0.35 eV/Å and two steps have gained under 0.03 eV.", "check_against_measurements": {"summary": "The calculated electron barriers were compared with 84 published values, for cleanly laid metals and a few silicides on 16 semiconductors, and their difference between two semiconductors under one contact was 0.42 eV off (root mean square), or 0.38 eV without two partly finished cases. Diamond, SiC, GaN and ZnO were then set aside, as their barriers had been 0.6 to 1.2 eV off in separate checks of changing the contact, and on the other eleven it was 0.30 eV off, against 0.58 eV for predicting none, with barriers that were 0.16 eV too low on average, and nearly 0.4 eV on ZnS, ZnTe and CdTe. The difference between two contacts on one III–V crystal was worse than predicting none, and so was that between two nitrides or other such compounds on Si or Ge. On Ge, counting a later comparison, six of the seven contacts that were calculated under 0.35 eV measure 0.49 to 0.60. The ordered alloys, InAs, GaSb, AlSb, AlP, BP, BAs, BeTe, CdSe, the polar faces of CdS, compound contacts on any of these but Si and Ge, hole barriers, interface energies and the effect of changing the face are unchecked.", "properties": {"electron barrier": {"bar": "missed, with an error in a change of 0.42 eV, against a bar of 0.40 and 1.50 for predicting no change, once two partly finished cases are counted", "least_change_taken_as_resolved": "0.45 eV"}}, "failed": {"a barrier's change between two contacts on one III–V crystal": "an error in a change of 0.22 eV, against a bar of 0.40 and 0.17 for predicting no change", "a barrier's change between two nitrides or other such compounds on Si or Ge": "an error in a change of 0.36 eV, against a bar of 0.40 and 0.26 for predicting no change"}}, "notes": ["every interface is clean and at 0 K; the search lets the outer 3 to 4 Å of each crystal mix, which for a reactive metal can take up most or all of the contact, as that may be only 11 Å thick", "the search is short and can miss the lowest arrangement, and the barriers have no image lowering or band bending", "the k-mesh is shifted to leave out the zone's centre, so states at a band's very edge aren't sampled; a negative barrier means that the Fermi level lies in the band, and its size is rough", "VASP supplied the band edges' small steps from the k-mesh to the true extrema, and the spin–orbit shift"], "caution": "Some of these results are doubtful; see the notes after them.", "electron_barrier_eV": 0.77, "hole_barrier_eV": 0.8, "hse06_band_gap_eV": 1.57, "interface_energy_J_per_m2": 0.74, "interface_energy_with_no_reservoir_J_per_m2": 1.45, "values_are": "means over the cells", "cells_without_a_result": 0, "barrier_standard_error_eV": 0.07, "barrier_standard_error_is": "from the 0.14 eV by which such a contact's cells usually scatter", "chemical_potentials_against_the_elements_eV": {"Al": -0.27, "Sb": -0.27, "Sc": -0.89, "Si": -0.89}, "cells": [{"contact_face": "(110)", "contact_strains_percent": [3.3, 0.4], "area_angstrom2": 81.0, "formula": "Al38Sb41Sc32Si24", "electron_barrier_eV": 0.73, "hole_barrier_eV": 0.84, "interface_energy_J_per_m2": 0.61, "k_mesh": [4, 4, 1], "largest_force_eV_per_angstrom": 0.077, "relaxation_settled": true, "thickest_mixed_layer_angstrom": 0.0, "contact_atoms": 56, "contact_atoms_over_3.6_angstrom_from_the_semiconductors": 40, "structure_from_the_learned_potential": {"lattice_angstrom": [[4.37, 6.18, 0.0], [-8.74, 6.18, 0.0], [-0.105, 2.725, 41.637]], "species": ["Si", "Si", "Si", "Si", "Si", "Si", "Si", "Si", "Sc", "Sc", "Sc", "Sc", "Sc", "Sc", "Sc", "Sc", "Sb", "Al", "Sb", "Al", "Sb", "Sb", "Al", "Sb", "Al", "Al", "Sb", "Sb", "Al", "Al", "Sb", "Sb", "Al", "Sb", "Al", "Al", "Al", "Al", "Sb", "Sb", "Sb", "Al", "Al", "Al", "Sb", "Sb", "Sb", "Al", "Al", "Al", "Sb", "Sb", "Sb", "Al", "Al", "Al", "Sb", "Sb", "Sb", "Al", "Al", "Al", "Sb", "Sb", "Sb", "Al", "Al", "Al", "Sb", "Sb", "Sb", "Al", "Sb", "Al", "Al", "Sb", "Sb", "Al", "Sb", "Sb", "Al", "Al", "Sb", "Al", "Sb", "Al", "Sb", "Al", "Sb", "Sb", "Sb", "Al", "Al", "Sb", "Sb", "Sc", "Sc", "Sc", "Sc", "Sc", "Sc", "Sc", "Sc", "Si", "Si", "Si", "Si", "Si", "Si", "Si", "Si", "Sc", "Sc", "Sc", "Sc", "Sc", "Sc", "Sc", "Sc", "Si", "Si", "Si", "Si", "Si", "Si", "Si", "Si", "Sc", "Sc", "Sc", "Sc", "Sc", "Sc", "Sc", "Sc"], "cartesian_positions_angstrom": [[0.91, 3.984, -16.557], [3.077, 7.037, -16.566], [-1.332, 10.152, -16.47], [-3.521, 7.063, -16.412], [-3.435, 4.62, -15.937], [0.977, 1.569, -15.93], [3.231, 4.716, -15.904], [-1.163, 7.782, -15.888], [-1.37, 3.084, -15.116], [0.982, 6.341, -14.976], [-3.4, 9.405, -14.849], [-5.717, 6.173, -14.783], [2.071, 3.204, -14.055], [-2.317, 6.149, -14.037], [4.143, 6.369, -13.828], [-0.273, 9.437, -13.777], [-0.186, 4.506, -13.104], [-2.758, 10.885, -12.407], [-2.328, 1.836, -12.384], [-4.515, 5.891, -12.068], [-6.71, 7.481, -11.975], [-2.488, 8.024, -11.932], [-0.118, 6.662, -11.668], [-4.416, 10.927, -10.065], [-2.144, 3.11, -9.932], [-6.542, 9.278, -9.895], [-4.378, 4.576, -9.759], [0.014, 4.735, -9.732], [-2.306, 9.359, -9.609], [-4.364, 12.341, -7.721], [-2.144, 1.576, -7.71], [-6.563, 7.743, -7.687], [-4.396, 6.184, -7.623], [-2.198, 7.677, -7.583], [0.041, 6.234, -7.554], [-2.185, 9.27, -5.463], [-6.555, 9.27, -5.463], [-2.185, 3.09, -5.463], [-4.37, 4.635, -5.463], [-4.37, 10.816, -5.463], [0.0, 4.635, -5.463], [-4.37, 6.18, -3.278], [-4.37, 12.361, -3.278], [0.0, 6.18, -3.278], [-2.185, 7.725, -3.278], [-6.555, 7.725, -3.278], [2.185, 7.725, -3.278], [-2.185, 9.27, -1.092], [-6.555, 9.27, -1.092], [-2.185, 3.09, -1.092], [-4.37, 4.635, -1.092], [-4.37, 10.816, -1.092], [0.0, 4.635, -1.092], [-4.37, 6.18, 1.092], [-8.74, 6.18, 1.092], [0.0, 6.18, 1.092], [-2.185, 7.725, 1.092], [-6.555, 7.725, 1.092], [2.185, 7.725, 1.092], [-2.185, 9.27, 3.278], [-6.555, 9.27, 3.278], [-2.185, 3.09, 3.278], [-4.37, 4.635, 3.278], [-4.37, 10.816, 3.278], [0.0, 4.635, 3.278], [-4.37, 6.18, 5.463], [-8.74, 6.18, 5.463], [0.0, 6.18, 5.463], [-2.185, 7.725, 5.463], [-6.555, 7.725, 5.463], [2.185, 7.725, 5.463], [-2.198, 9.299, 7.596], [-4.362, 4.61, 7.612], [-6.554, 9.29, 7.625], [-2.19, 3.066, 7.664], [-0.015, 4.634, 7.689], [-4.375, 10.843, 7.693], [-4.349, 6.188, 9.74], [-2.19, 7.726, 9.747], [-6.532, 7.709, 9.783], [-0.022, 6.188, 9.88], [-0.008, 0.027, 9.898], [2.162, 7.703, 9.879], [-2.306, 9.477, 11.726], [-4.336, 4.628, 11.893], [-6.466, 9.251, 11.939], [-0.013, 4.481, 11.988], [-2.23, 2.981, 12.109], [-4.444, 11.013, 12.204], [-6.638, 7.578, 14.04], [-2.33, 8.275, 14.07], [-4.364, 6.128, 14.095], [-2.683, 10.998, 14.467], [-2.296, 1.906, 14.591], [-0.068, 4.999, 14.8], [-4.498, 3.461, 15.802], [-0.114, 0.39, 15.831], [2.126, 3.504, 15.943], [-2.245, 6.445, 16.058], [-5.608, 6.416, 16.776], [-3.297, 9.668, 16.906], [1.049, 6.587, 16.942], [-1.207, 3.401, 16.962], [0.929, 1.955, 17.882], [3.148, 5.074, 17.88], [-1.212, 8.133, 17.915], [-3.464, 4.978, 17.925], [-5.486, 8.784, 18.383], [-7.685, 5.758, 18.458], [-3.329, 2.636, 18.525], [-1.123, 5.716, 18.525], [0.994, 4.241, 19.471], [-3.408, 7.317, 19.435], [-1.204, 1.153, 19.491], [-5.608, 4.242, 19.473], [-6.704, 7.372, 20.497], [-2.347, 4.261, 20.539], [-4.528, 10.439, 20.477], [-0.161, 7.346, 20.533], [-4.61, 5.865, 21.512], [-0.205, 2.77, 21.52], [-2.432, 8.943, 21.513], [1.978, 5.852, 21.517], [-2.326, 6.57, 22.084], [2.076, 3.482, 22.098], [-4.523, 3.469, 22.084], [-0.119, 0.375, 22.1], [-0.191, 5.078, 23.088], [-4.574, 8.159, 23.122], [-2.379, 1.972, 23.071], [-6.769, 5.051, 23.128], [0.871, 2.008, 24.135], [-3.533, 5.081, 24.098], [3.057, 5.101, 24.188], [-1.343, 8.19, 24.14]]}, "structure_relaxed_in_r2scan": {"lattice_angstrom": [[4.37, 6.18, 0.0], [-8.74, 6.18, 0.0], [-0.117, 2.739, 41.675]], "species": ["Si", "Si", "Si", "Si", "Si", "Si", "Si", "Si", "Sc", "Sc", "Sc", "Sc", "Sc", "Sc", "Sc", "Sc", "Sb", "Al", "Sb", "Al", "Sb", "Sb", "Al", "Sb", "Al", "Al", "Sb", "Sb", "Al", "Al", "Sb", "Sb", "Al", "Sb", "Al", "Al", "Al", "Al", "Sb", "Sb", "Sb", "Al", "Al", "Al", "Sb", "Sb", "Sb", "Al", "Al", "Al", "Sb", "Sb", "Sb", "Al", "Al", "Al", "Sb", "Sb", "Sb", "Al", "Al", "Al", "Sb", "Sb", "Sb", "Al", "Al", "Al", "Sb", "Sb", "Sb", "Al", "Sb", "Al", "Al", "Sb", "Sb", "Al", "Sb", "Sb", "Al", "Al", "Sb", "Al", "Sb", "Al", "Sb", "Al", "Sb", "Sb", "Sb", "Al", "Al", "Sb", "Sb", "Sc", "Sc", "Sc", "Sc", "Sc", "Sc", "Sc", "Sc", "Si", "Si", "Si", "Si", "Si", "Si", "Si", "Si", "Sc", "Sc", "Sc", "Sc", "Sc", "Sc", "Sc", "Sc", "Si", "Si", "Si", "Si", "Si", "Si", "Si", "Si", "Sc", "Sc", "Sc", "Sc", "Sc", "Sc", "Sc", "Sc"], "cartesian_positions_angstrom": [[0.906, 3.987, -16.578], [3.049, 7.058, -16.584], [-1.353, 10.18, -16.49], [-3.523, 7.07, -16.423], [-3.432, 4.629, -15.923], [0.985, 1.564, -15.92], [3.22, 4.702, -15.917], [-1.188, 7.753, -15.874], [-1.358, 3.096, -15.127], [0.967, 6.324, -14.996], [-3.415, 9.429, -14.876], [-5.705, 6.18, -14.789], [2.061, 3.209, -14.068], [-2.333, 6.143, -14.022], [4.109, 6.375, -13.856], [-0.291, 9.43, -13.789], [-0.176, 4.51, -13.082], [-2.804, 10.871, -12.443], [-2.36, 1.862, -12.413], [-4.539, 5.852, -12.092], [-6.701, 7.462, -11.99], [-2.525, 8.013, -11.924], [-0.142, 6.667, -11.657], [-4.388, 10.906, -10.036], [-2.136, 3.112, -9.951], [-6.533, 9.27, -9.925], [-4.363, 4.577, -9.758], [0.031, 4.748, -9.727], [-2.271, 9.346, -9.628], [-4.352, 12.34, -7.723], [-2.136, 1.576, -7.706], [-6.559, 7.756, -7.687], [-4.388, 6.188, -7.628], [-2.188, 7.679, -7.577], [0.048, 6.23, -7.547], [-2.185, 9.27, -5.463], [-6.555, 9.27, -5.463], [-2.185, 3.09, -5.463], [-4.37, 4.635, -5.463], [-4.37, 10.816, -5.463], [0.0, 4.635, -5.463], [-4.37, 6.18, -3.278], [-4.37, 12.361, -3.278], [0.0, 6.18, -3.278], [-2.185, 7.725, -3.278], [-6.555, 7.725, -3.278], [2.185, 7.725, -3.278], [-2.185, 9.27, -1.092], [-6.555, 9.27, -1.092], [-2.185, 3.09, -1.092], [-4.37, 4.635, -1.092], [-4.37, 10.816, -1.092], [0.0, 4.635, -1.092], [-4.37, 6.18, 1.092], [-8.74, 6.18, 1.092], [0.0, 6.18, 1.092], [-2.185, 7.725, 1.092], [-6.555, 7.725, 1.092], [2.185, 7.725, 1.092], [-2.185, 9.27, 3.278], [-6.555, 9.27, 3.278], [-2.185, 3.09, 3.278], [-4.37, 4.635, 3.278], [-4.37, 10.816, 3.278], [0.0, 4.635, 3.278], [-4.37, 6.18, 5.463], [-8.74, 6.18, 5.463], [0.0, 6.18, 5.463], [-2.185, 7.725, 5.463], [-6.555, 7.725, 5.463], [2.185, 7.725, 5.463], [-2.185, 9.282, 7.617], [-4.359, 4.618, 7.61], [-6.547, 9.287, 7.632], [-2.184, 3.073, 7.673], [-0.002, 4.639, 7.691], [-4.365, 10.837, 7.668], [-4.339, 6.185, 9.754], [-2.173, 7.72, 9.77], [-6.519, 7.718, 9.782], [0.001, 6.183, 9.901], [0.013, 0.024, 9.869], [2.182, 7.705, 9.87], [-2.264, 9.459, 11.774], [-4.309, 4.618, 11.897], [-6.447, 9.242, 11.961], [0.005, 4.47, 12.029], [-2.216, 2.959, 12.137], [-4.414, 10.996, 12.144], [-6.635, 7.546, 14.023], [-2.42, 8.288, 14.112], [-4.404, 6.095, 14.117], [-2.787, 11.009, 14.482], [-2.309, 1.944, 14.601], [0.01, 4.974, 14.821], [-4.505, 3.463, 15.761], [-0.123, 0.423, 15.858], [2.192, 3.48, 15.922], [-2.219, 6.384, 16.019], [-5.61, 6.395, 16.779], [-3.299, 9.688, 16.894], [1.056, 6.616, 16.898], [-1.204, 3.387, 16.913], [0.951, 1.964, 17.863], [3.15, 5.061, 17.864], [-1.226, 8.113, 17.879], [-3.446, 4.973, 17.902], [-5.461, 8.774, 18.389], [-7.666, 5.742, 18.459], [-3.3, 2.618, 18.516], [-1.101, 5.695, 18.499], [1.013, 4.234, 19.456], [-3.386, 7.301, 19.432], [-1.193, 1.15, 19.477], [-5.588, 4.236, 19.468], [-6.71, 7.375, 20.497], [-2.356, 4.271, 20.524], [-4.537, 10.447, 20.483], [-0.176, 7.356, 20.511], [-4.629, 5.881, 21.518], [-0.227, 2.788, 21.513], [-2.454, 8.963, 21.516], [1.945, 5.875, 21.507], [-2.31, 6.556, 22.102], [2.082, 3.478, 22.109], [-4.51, 3.468, 22.102], [-0.122, 0.38, 22.11], [-0.19, 5.079, 23.108], [-4.582, 8.172, 23.142], [-2.383, 1.981, 23.087], [-6.777, 5.065, 23.153], [0.849, 2.031, 24.15], [-3.567, 5.114, 24.124], [3.022, 5.121, 24.19], [-1.376, 8.214, 24.152]]}}, {"contact_face": "(130)", "contact_strains_percent": [-2.5, -2.6], "area_angstrom2": 81.0, "formula": "Al33Sb36Sc34Si28", "electron_barrier_eV": 0.98, "hole_barrier_eV": 0.59, "interface_energy_J_per_m2": 0.79, "k_mesh": [4, 4, 1], "largest_force_eV_per_angstrom": 0.078, "relaxation_settled": true, "thickest_mixed_layer_angstrom": 0.6, "contact_atoms": 62, "contact_atoms_over_3.6_angstrom_from_the_semiconductors": 38, "structure_from_the_learned_potential": {"lattice_angstrom": [[4.37, 6.18, 0.0], [-8.74, 6.18, 0.0], [0.64, -2.634, 38.492]], "species": ["Sc", "Sc", "Sc", "Sc", "Sc", "Sc", "Si", "Si", "Si", "Si", "Si", "Al", "Sc", "Sc", "Sc", "Sc", "Sc", "Al", "Sb", "Sb", "Sb", "Sb", "Sb", "Sb", "Al", "Al", "Al", "Al", "Al", "Al", "Sb", "Sb", "Sb", "Al", "Al", "Al", "Sb", "Sb", "Sb", "Al", "Al", "Al", "Sb", "Sb", "Sb", "Al", "Al", "Al", "Sb", "Sb", "Sb", "Al", "Al", "Al", "Sb", "Sb", "Sb", "Al", "Al", "Al", "Sb", "Sb", "Sb", "Al", "Al", "Al", "Sb", "Sb", "Sb", "Sb", "Sb", "Al", "Al", "Al", "Sb", "Al", "Al", "Sb", "Sb", "Sb", "Al", "Sb", "Sb", "Al", "Sc", "Sc", "Sc", "Sc", "Sc", "Sb", "Si", "Si", "Si", "Si", "Si", "Sc", "Sc", "Sc", "Sc", "Sc", "Sc", "Si", "Si", "Si", "Si", "Si", "Si", "Sc", "Sc", "Sc", "Sc", "Sc", "Sc", "Si", "Si", "Si", "Si", "Si", "Si", "Sc", "Sc", "Sc", "Sc", "Sc", "Sc", "Si", "Si", "Si", "Si", "Si", "Si"], "cartesian_positions_angstrom": [[0.946, 2.328, -15.822], [-4.929, 6.459, -15.789], [-1.951, 4.402, -15.689], [-3.64, 11.312, -15.567], [-0.688, 9.308, -15.37], [2.35, 7.285, -15.211], [-5.267, 9.072, -15.091], [-2.375, 7.003, -14.899], [0.619, 4.863, -14.852], [-6.113, 5.064, -13.711], [-2.97, 3.132, -13.508], [-8.118, 6.705, -13.329], [-3.389, 9.045, -13.247], [-0.2, 6.753, -13.138], [2.701, 4.712, -13.103], [-3.689, 5.791, -12.76], [-0.185, 3.341, -12.737], [-0.718, 9.547, -12.232], [-6.176, 8.107, -12.029], [2.398, 7.427, -11.868], [-2.056, 7.504, -11.151], [0.068, 4.701, -10.082], [-4.421, 10.956, -10.076], [-4.254, 4.7, -9.907], [-2.096, 3.08, -9.756], [-6.511, 9.302, -9.692], [-2.235, 9.548, -9.508], [0.002, 6.141, -7.724], [-4.385, 12.292, -7.727], [-4.368, 6.21, -7.626], [2.205, 7.678, -7.628], [-6.586, 7.68, -7.603], [-2.168, 7.721, -7.562], [-2.185, 9.27, -5.463], [-6.555, 9.27, -5.463], [-2.185, 3.09, -5.463], [-4.37, 4.635, -5.463], [-4.37, 10.816, -5.463], [0.0, 4.635, -5.463], [-4.37, 6.18, -3.278], [-4.37, 12.361, -3.278], [0.0, 6.18, -3.278], [-2.185, 7.725, -3.278], [-6.555, 7.725, -3.278], [2.185, 7.725, -3.278], [-2.185, 9.27, -1.092], [-6.555, 9.27, -1.092], [-2.185, 3.09, -1.092], [-4.37, 4.635, -1.092], [-4.37, 10.816, -1.092], [0.0, 4.635, -1.092], [-4.37, 6.18, 1.092], [-8.74, 6.18, 1.092], [0.0, 6.18, 1.092], [-2.185, 7.725, 1.092], [-6.555, 7.725, 1.092], [2.185, 7.725, 1.092], [-2.185, 9.27, 3.278], [-6.555, 9.27, 3.278], [-2.185, 3.09, 3.278], [-4.37, 4.635, 3.278], [-4.37, 10.816, 3.278], [0.0, 4.635, 3.278], [-4.37, 6.18, 5.463], [-8.74, 6.18, 5.463], [0.0, 6.18, 5.463], [-2.185, 7.725, 5.463], [-6.555, 7.725, 5.463], [2.185, 7.725, 5.463], [-0.005, 4.521, 7.53], [-4.38, 10.792, 7.594], [-2.146, 9.322, 7.61], [-6.551, 9.249, 7.641], [-2.226, 3.039, 7.725], [-4.35, 4.692, 7.755], [0.077, 6.103, 9.612], [-0.014, 0.132, 9.608], [-2.141, 7.586, 9.645], [-6.593, 7.829, 9.901], [-2.225, 1.622, 10.062], [-4.477, 6.032, 10.15], [-3.548, 10.692, 11.503], [-0.345, 4.494, 11.686], [-0.819, 8.75, 11.707], [-5.237, 8.43, 12.379], [-2.455, 6.382, 12.392], [0.256, 1.196, 12.528], [-2.592, 3.053, 12.755], [-5.476, 5.138, 12.85], [2.628, 5.001, 12.972], [0.175, 6.837, 13.171], [-2.754, 8.872, 13.352], [-6.408, 7.083, 14.457], [-3.42, 4.974, 14.556], [-0.527, 2.863, 14.592], [-3.675, 10.892, 14.882], [-0.686, 8.773, 14.953], [2.182, 6.815, 15.055], [-0.861, 5.474, 15.358], [-3.84, 7.55, 15.381], [2.018, 3.424, 15.413], [-5.484, 5.213, 15.757], [0.373, 1.061, 15.816], [-2.546, 3.163, 15.824], [-4.605, 9.518, 17.119], [1.208, 5.374, 17.157], [-1.69, 7.428, 17.13], [-6.273, 7.149, 17.538], [-0.445, 3.008, 17.562], [-3.37, 5.099, 17.537], [-2.048, 10.024, 17.938], [3.756, 5.887, 17.975], [0.852, 7.945, 17.98], [-3.721, 7.676, 18.349], [2.103, 3.538, 18.378], [-0.814, 5.586, 18.381], [-7.252, 5.795, 19.709], [-1.42, 1.64, 19.744], [-4.301, 3.724, 19.709], [-4.538, 9.625, 20.104], [1.288, 5.469, 20.171], [-1.606, 7.543, 20.095], [-4.698, 6.311, 20.51], [1.109, 2.181, 20.551], [-1.741, 4.207, 20.568], [-1.974, 10.13, 20.888], [3.832, 5.993, 20.996], [0.936, 8.062, 20.976], [-5.548, 8.286, 22.258], [0.363, 4.093, 22.389], [-2.579, 6.142, 22.234]]}, "structure_relaxed_in_r2scan": {"lattice_angstrom": [[4.37, 6.18, 0.0], [-8.74, 6.18, 0.0], [0.648, -2.607, 38.55]], "species": ["Sc", "Sc", "Sc", "Sc", "Sc", "Sc", "Si", "Si", "Si", "Si", "Si", "Al", "Sc", "Sc", "Sc", "Sc", "Sc", "Al", "Sb", "Sb", "Sb", "Sb", "Sb", "Sb", "Al", "Al", "Al", "Al", "Al", "Al", "Sb", "Sb", "Sb", "Al", "Al", "Al", "Sb", "Sb", "Sb", "Al", "Al", "Al", "Sb", "Sb", "Sb", "Al", "Al", "Al", "Sb", "Sb", "Sb", "Al", "Al", "Al", "Sb", "Sb", "Sb", "Al", "Al", "Al", "Sb", "Sb", "Sb", "Al", "Al", "Al", "Sb", "Sb", "Sb", "Sb", "Sb", "Al", "Al", "Al", "Sb", "Al", "Al", "Sb", "Sb", "Sb", "Al", "Sb", "Sb", "Al", "Sc", "Sc", "Sc", "Sc", "Sc", "Sb", "Si", "Si", "Si", "Si", "Si", "Sc", "Sc", "Sc", "Sc", "Sc", "Sc", "Si", "Si", "Si", "Si", "Si", "Si", "Sc", "Sc", "Sc", "Sc", "Sc", "Sc", "Si", "Si", "Si", "Si", "Si", "Si", "Sc", "Sc", "Sc", "Sc", "Sc", "Sc", "Si", "Si", "Si", "Si", "Si", "Si"], "cartesian_positions_angstrom": [[0.953, 2.34, -15.868], [-4.938, 6.473, -15.833], [-1.928, 4.405, -15.734], [-3.652, 11.315, -15.604], [-0.694, 9.309, -15.381], [2.356, 7.267, -15.222], [-5.273, 9.064, -15.126], [-2.374, 7.006, -14.942], [0.624, 4.849, -14.867], [-6.109, 5.09, -13.751], [-2.949, 3.13, -13.538], [-8.09, 6.694, -13.368], [-3.355, 9.022, -13.33], [-0.217, 6.822, -13.217], [2.728, 4.712, -13.148], [-3.675, 5.78, -12.786], [-0.159, 3.324, -12.726], [-0.72, 9.562, -12.265], [-6.189, 8.126, -12.01], [2.372, 7.433, -11.857], [-2.062, 7.502, -11.167], [0.042, 4.662, -10.039], [-4.427, 10.965, -10.053], [-4.273, 4.687, -9.901], [-2.125, 3.054, -9.754], [-6.522, 9.307, -9.678], [-2.251, 9.512, -9.513], [-0.009, 6.14, -7.729], [-4.385, 12.302, -7.72], [-4.368, 6.209, -7.634], [2.191, 7.674, -7.612], [-6.58, 7.681, -7.591], [-2.173, 7.723, -7.548], [-2.185, 9.27, -5.463], [-6.555, 9.27, -5.463], [-2.185, 3.09, -5.463], [-4.37, 4.635, -5.463], [-4.37, 10.816, -5.463], [0.0, 4.635, -5.463], [-4.37, 6.18, -3.278], [-4.37, 12.361, -3.278], [0.0, 6.18, -3.278], [-2.185, 7.725, -3.278], [-6.555, 7.725, -3.278], [2.185, 7.725, -3.278], [-2.185, 9.27, -1.092], [-6.555, 9.27, -1.092], [-2.185, 3.09, -1.092], [-4.37, 4.635, -1.092], [-4.37, 10.816, -1.092], [0.0, 4.635, -1.092], [-4.37, 6.18, 1.092], [-8.74, 6.18, 1.092], [0.0, 6.18, 1.092], [-2.185, 7.725, 1.092], [-6.555, 7.725, 1.092], [2.185, 7.725, 1.092], [-2.185, 9.27, 3.278], [-6.555, 9.27, 3.278], [-2.185, 3.09, 3.278], [-4.37, 4.635, 3.278], [-4.37, 10.816, 3.278], [0.0, 4.635, 3.278], [-4.37, 6.18, 5.463], [-8.74, 6.18, 5.463], [0.0, 6.18, 5.463], [-2.185, 7.725, 5.463], [-6.555, 7.725, 5.463], [2.185, 7.725, 5.463], [0.002, 4.519, 7.512], [-4.374, 10.795, 7.588], [-2.139, 9.317, 7.617], [-6.542, 9.246, 7.647], [-2.222, 3.035, 7.726], [-4.347, 4.692, 7.752], [0.084, 6.095, 9.602], [-0.034, 0.118, 9.623], [-2.138, 7.556, 9.625], [-6.586, 7.808, 9.895], [-2.241, 1.616, 10.056], [-4.483, 5.972, 10.184], [-3.491, 10.702, 11.467], [-0.382, 4.45, 11.627], [-0.842, 8.767, 11.678], [-5.242, 8.478, 12.368], [-2.415, 6.38, 12.382], [0.221, 1.171, 12.544], [-2.598, 3.058, 12.752], [-5.457, 5.128, 12.876], [2.568, 4.999, 13.0], [0.185, 6.818, 13.161], [-2.772, 8.857, 13.339], [-6.414, 7.103, 14.444], [-3.411, 4.975, 14.567], [-0.526, 2.863, 14.577], [-3.677, 10.894, 14.852], [-0.688, 8.779, 14.929], [2.178, 6.838, 15.06], [-0.859, 5.465, 15.364], [-3.867, 7.559, 15.392], [2.007, 3.424, 15.434], [-5.496, 5.212, 15.76], [0.358, 1.052, 15.822], [-2.553, 3.164, 15.829], [-4.61, 9.531, 17.115], [1.205, 5.377, 17.174], [-1.691, 7.435, 17.126], [-6.265, 7.168, 17.521], [-0.441, 3.015, 17.555], [-3.359, 5.128, 17.521], [-2.055, 10.03, 17.952], [3.735, 5.887, 18.006], [0.851, 7.939, 18.004], [-3.718, 7.69, 18.361], [2.098, 3.542, 18.402], [-0.819, 5.593, 18.406], [-7.249, 5.813, 19.711], [-1.418, 1.655, 19.756], [-4.298, 3.742, 19.71], [-4.514, 9.646, 20.101], [1.294, 5.489, 20.178], [-1.601, 7.584, 20.088], [-4.697, 6.327, 20.535], [1.104, 2.182, 20.588], [-1.747, 4.209, 20.605], [-1.966, 10.155, 20.902], [3.836, 6.01, 21.026], [0.939, 8.077, 21.0], [-5.542, 8.306, 22.277], [0.375, 4.122, 22.4], [-2.572, 6.174, 22.239]]}}, {"contact_face": "(010)", "contact_strains_percent": [-2.6, -5.2], "area_angstrom2": 81.0, "formula": "Al35Sb40Sc34Si24", "electron_barrier_eV": 0.71, "hole_barrier_eV": 0.86, "interface_energy_J_per_m2": 0.68, "rough_electron_barriers_at_the_semiconductors_upper_and_lower_faces_from_the_field_in_its_middle_eV": [0.81, 0.62], "k_mesh": [4, 4, 1], "largest_force_eV_per_angstrom": 0.05, "relaxation_settled": true, "thickest_mixed_layer_angstrom": 0.6, "contact_atoms": 58, "contact_atoms_over_3.6_angstrom_from_the_semiconductors": 36, "structure_from_the_learned_potential": {"lattice_angstrom": [[4.37, 6.18, 0.0], [-8.74, 6.18, 0.0], [-6.132, 0.025, 39.808]], "species": ["Si", "Si", "Si", "Si", "Si", "Si", "Sc", "Sc", "Sc", "Sc", "Sc", "Sc", "Sc", "Sc", "Sc", "Sc", "Sc", "Sc", "Sb", "Sb", "Sb", "Sb", "Sb", "Sb", "Al", "Al", "Al", "Sb", "Al", "Al", "Sb", "Sb", "Sb", "Al", "Al", "Al", "Al", "Sb", "Sb", "Sb", "Al", "Al", "Al", "Sb", "Sb", "Sb", "Al", "Al", "Al", "Sb", "Sb", "Sb", "Al", "Al", "Al", "Sb", "Sb", "Sb", "Al", "Al", "Al", "Sb", "Sb", "Sb", "Al", "Al", "Al", "Sb", "Sb", "Sb", "Al", "Al", "Al", "Sb", "Sb", "Sb", "Sb", "Sb", "Sb", "Al", "Al", "Al", "Al", "Al", "Al", "Sb", "Sb", "Sb", "Sb", "Sb", "Sb", "Sc", "Sc", "Sc", "Sc", "Al", "Al", "Sc", "Sc", "Sc", "Sc", "Sc", "Sc", "Si", "Si", "Si", "Si", "Si", "Si", "Si", "Si", "Si", "Si", "Si", "Si", "Sc", "Sc", "Sc", "Sc", "Sc", "Sc", "Sc", "Sc", "Sc", "Sc", "Sc", "Sc", "Si", "Si", "Si", "Si", "Si", "Si"], "cartesian_positions_angstrom": [[-3.802, 8.569, -15.672], [-0.162, 1.371, -15.674], [-3.079, 3.408, -15.659], [-0.863, 6.525, -15.649], [-5.974, 5.487, -15.624], [2.028, 4.472, -15.632], [-0.532, 3.955, -15.084], [-4.165, 11.155, -15.057], [-3.409, 5.974, -15.057], [-1.246, 9.08, -15.003], [-6.355, 8.073, -14.982], [1.663, 7.053, -14.942], [-3.832, 8.417, -12.98], [-0.175, 1.647, -12.97], [-3.006, 3.665, -12.886], [-0.864, 6.131, -12.858], [-5.711, 5.402, -12.81], [1.856, 4.477, -12.818], [-4.126, 11.242, -12.235], [-1.264, 8.758, -12.08], [-6.333, 7.975, -11.839], [1.731, 7.19, -11.8], [-0.21, 4.583, -10.132], [-4.265, 4.898, -9.984], [-2.335, 2.962, -9.793], [2.061, 3.202, -9.628], [-1.995, 9.46, -9.587], [-4.36, 10.712, -9.488], [-0.022, 6.028, -7.759], [-4.276, 6.218, -7.654], [-2.078, 7.705, -7.617], [2.093, 7.663, -7.617], [-6.526, 7.708, -7.605], [-0.012, 0.124, -7.536], [-2.185, 9.27, -5.463], [-6.555, 9.27, -5.463], [-2.185, 3.09, -5.463], [-4.37, 4.635, -5.463], [-4.37, 10.816, -5.463], [0.0, 4.635, -5.463], [-4.37, 6.18, -3.278], [-4.37, 12.361, -3.278], [0.0, 6.18, -3.278], [-2.185, 7.725, -3.278], [-6.555, 7.725, -3.278], [2.185, 7.725, -3.278], [-2.185, 9.27, -1.092], [-6.555, 9.27, -1.092], [-2.185, 3.09, -1.092], [-4.37, 4.635, -1.092], [-4.37, 10.816, -1.092], [0.0, 4.635, -1.092], [-4.37, 6.18, 1.092], [-8.74, 6.18, 1.092], [0.0, 6.18, 1.092], [-2.185, 7.725, 1.092], [-6.555, 7.725, 1.092], [2.185, 7.725, 1.092], [-2.185, 9.27, 3.278], [-6.555, 9.27, 3.278], [-2.185, 3.09, 3.278], [-4.37, 4.635, 3.278], [-4.37, 10.816, 3.278], [0.0, 4.635, 3.278], [-4.37, 6.18, 5.463], [-8.74, 6.18, 5.463], [0.0, 6.18, 5.463], [-2.185, 7.725, 5.463], [-6.555, 7.725, 5.463], [2.185, 7.725, 5.463], [-2.189, 9.319, 7.597], [-2.162, 3.113, 7.619], [2.147, 3.082, 7.624], [0.012, 4.671, 7.668], [-4.415, 10.806, 7.686], [-4.351, 4.652, 7.696], [-6.641, 7.603, 9.726], [-2.163, 7.721, 9.737], [-2.149, 1.614, 9.829], [0.063, 6.238, 9.842], [-4.397, 6.214, 9.894], [-4.444, 12.247, 9.953], [-2.164, 3.493, 11.737], [-2.047, 9.425, 11.739], [-6.686, 9.044, 11.915], [0.187, 4.795, 12.073], [-4.471, 10.599, 12.186], [-4.38, 4.971, 12.289], [-1.922, 7.674, 13.796], [-7.324, 7.147, 13.864], [-1.863, 2.285, 14.059], [-2.32, 10.441, 14.63], [3.221, 5.768, 14.681], [-1.143, 5.038, 14.696], [-4.564, 7.091, 14.718], [0.392, 7.558, 15.183], [1.558, 3.292, 15.241], [-7.028, 6.587, 16.808], [-4.087, 4.464, 16.819], [-1.951, 7.605, 16.844], [-1.169, 2.451, 16.887], [-4.821, 9.654, 16.933], [0.995, 5.46, 17.01], [3.546, 6.055, 17.482], [-2.269, 10.187, 17.458], [-1.557, 5.01, 17.491], [-4.479, 7.051, 17.476], [0.629, 8.083, 17.633], [1.362, 2.911, 17.695], [-0.129, 3.984, 19.163], [2.114, 7.044, 19.143], [-3.016, 6.032, 19.07], [-0.852, 9.146, 19.099], [-5.891, 8.059, 19.148], [-3.724, 11.195, 19.076], [-2.667, 3.458, 19.78], [-0.469, 6.563, 19.792], [-5.55, 5.51, 19.773], [-3.369, 8.612, 19.764], [0.275, 1.392, 19.798], [2.466, 4.474, 19.799], [-0.107, 3.97, 21.909], [2.094, 7.058, 21.906], [-2.999, 6.03, 21.876], [-0.831, 9.124, 21.891], [-5.92, 8.088, 21.905], [-3.734, 11.179, 21.886], [-2.66, 3.458, 22.57], [-0.449, 6.547, 22.578], [-5.543, 5.524, 22.57], [-3.382, 8.599, 22.551], [0.28, 1.392, 22.569], [2.446, 4.479, 22.574]]}, "structure_relaxed_in_r2scan": {"lattice_angstrom": [[4.37, 6.18, 0.0], [-8.74, 6.18, 0.0], [-6.135, 0.02, 39.808]], "species": ["Si", "Si", "Si", "Si", "Si", "Si", "Sc", "Sc", "Sc", "Sc", "Sc", "Sc", "Sc", "Sc", "Sc", "Sc", "Sc", "Sc", "Sb", "Sb", "Sb", "Sb", "Sb", "Sb", "Al", "Al", "Al", "Sb", "Al", "Al", "Sb", "Sb", "Sb", "Al", "Al", "Al", "Al", "Sb", "Sb", "Sb", "Al", "Al", "Al", "Sb", "Sb", "Sb", "Al", "Al", "Al", "Sb", "Sb", "Sb", "Al", "Al", "Al", "Sb", "Sb", "Sb", "Al", "Al", "Al", "Sb", "Sb", "Sb", "Al", "Al", "Al", "Sb", "Sb", "Sb", "Al", "Al", "Al", "Sb", "Sb", "Sb", "Sb", "Sb", "Sb", "Al", "Al", "Al", "Al", "Al", "Al", "Sb", "Sb", "Sb", "Sb", "Sb", "Sb", "Sc", "Sc", "Sc", "Sc", "Al", "Al", "Sc", "Sc", "Sc", "Sc", "Sc", "Sc", "Si", "Si", "Si", "Si", "Si", "Si", "Si", "Si", "Si", "Si", "Si", "Si", "Sc", "Sc", "Sc", "Sc", "Sc", "Sc", "Sc", "Sc", "Sc", "Sc", "Sc", "Sc", "Si", "Si", "Si", "Si", "Si", "Si"], "cartesian_positions_angstrom": [[-3.789, 8.58, -15.675], [-0.149, 1.38, -15.676], [-3.063, 3.418, -15.655], [-0.854, 6.535, -15.646], [-5.967, 5.495, -15.608], [2.042, 4.477, -15.612], [-0.526, 3.969, -15.09], [-4.162, 11.163, -15.074], [-3.391, 5.992, -15.073], [-1.23, 9.084, -15.05], [-6.337, 8.08, -15.011], [1.67, 7.063, -14.987], [-3.815, 8.463, -13.006], [-0.14, 1.603, -12.99], [-2.985, 3.692, -12.886], [-0.818, 6.132, -12.839], [-5.701, 5.396, -12.794], [1.911, 4.51, -12.785], [-4.082, 11.247, -12.208], [-1.244, 8.766, -12.129], [-6.298, 7.994, -11.868], [1.772, 7.226, -11.831], [-0.233, 4.613, -10.104], [-4.324, 4.873, -9.97], [-2.359, 2.967, -9.824], [1.981, 3.15, -9.662], [-2.017, 9.403, -9.633], [-4.412, 10.646, -9.507], [-0.03, 6.035, -7.753], [-4.293, 6.201, -7.657], [-2.106, 7.695, -7.603], [2.091, 7.683, -7.623], [-6.546, 7.698, -7.592], [-0.031, 0.099, -7.567], [-2.185, 9.27, -5.463], [-6.555, 9.27, -5.463], [-2.185, 3.09, -5.463], [-4.37, 4.635, -5.463], [-4.37, 10.816, -5.463], [0.0, 4.635, -5.463], [-4.37, 6.18, -3.278], [-4.37, 12.361, -3.278], [0.0, 6.18, -3.278], [-2.185, 7.725, -3.278], [-6.555, 7.725, -3.278], [2.185, 7.725, -3.278], [-2.185, 9.27, -1.092], [-6.555, 9.27, -1.092], [-2.185, 3.09, -1.092], [-4.37, 4.635, -1.092], [-4.37, 10.816, -1.092], [0.0, 4.635, -1.092], [-4.37, 6.18, 1.092], [-8.74, 6.18, 1.092], [0.0, 6.18, 1.092], [-2.185, 7.725, 1.092], [-6.555, 7.725, 1.092], [2.185, 7.725, 1.092], [-2.185, 9.27, 3.278], [-6.555, 9.27, 3.278], [-2.185, 3.09, 3.278], [-4.37, 4.635, 3.278], [-4.37, 10.816, 3.278], [0.0, 4.635, 3.278], [-4.37, 6.18, 5.463], [-8.74, 6.18, 5.463], [0.0, 6.18, 5.463], [-2.185, 7.725, 5.463], [-6.555, 7.725, 5.463], [2.185, 7.725, 5.463], [-2.196, 9.312, 7.606], [-2.166, 3.104, 7.627], [2.142, 3.075, 7.628], [0.004, 4.665, 7.638], [-4.421, 10.804, 7.67], [-4.357, 4.65, 7.678], [-6.66, 7.602, 9.722], [-2.186, 7.724, 9.738], [-2.161, 1.609, 9.826], [0.046, 6.248, 9.797], [-4.419, 6.205, 9.89], [-4.46, 12.227, 9.958], [-2.197, 3.482, 11.75], [-2.084, 9.39, 11.775], [-6.743, 9.044, 11.915], [0.141, 4.793, 11.987], [-4.508, 10.569, 12.181], [-4.421, 4.954, 12.264], [-1.923, 7.655, 13.84], [-7.323, 7.189, 13.886], [-1.894, 2.351, 14.098], [-2.321, 10.461, 14.628], [3.244, 5.819, 14.67], [-1.025, 5.054, 14.683], [-4.563, 7.048, 14.718], [0.402, 7.563, 15.222], [1.587, 3.317, 15.276], [-7.001, 6.585, 16.853], [-4.091, 4.462, 16.843], [-1.938, 7.607, 16.896], [-1.157, 2.445, 16.902], [-4.803, 9.644, 16.963], [1.012, 5.475, 17.048], [3.554, 6.052, 17.5], [-2.25, 10.182, 17.474], [-1.543, 5.01, 17.502], [-4.469, 7.051, 17.489], [0.644, 8.084, 17.651], [1.382, 2.915, 17.712], [-0.127, 3.984, 19.17], [2.124, 7.045, 19.174], [-3.009, 6.031, 19.094], [-0.841, 9.145, 19.118], [-5.877, 8.067, 19.166], [-3.713, 11.192, 19.096], [-2.658, 3.459, 19.775], [-0.463, 6.564, 19.777], [-5.538, 5.511, 19.765], [-3.351, 8.607, 19.76], [0.285, 1.396, 19.788], [2.472, 4.475, 19.791], [-0.097, 3.963, 21.933], [2.102, 7.062, 21.934], [-2.994, 6.035, 21.889], [-0.819, 9.124, 21.913], [-5.91, 8.089, 21.93], [-3.725, 11.18, 21.903], [-2.656, 3.466, 22.569], [-0.44, 6.542, 22.575], [-5.533, 5.521, 22.576], [-3.374, 8.608, 22.542], [0.288, 1.39, 22.556], [2.451, 4.48, 22.572]]}}, {"contact_face": "(111)", "contact_strains_percent": [1.9, -4.6], "area_angstrom2": 54.0, "formula": "Al27Sb28Sc24Si21", "electron_barrier_eV": 0.68, "hole_barrier_eV": 0.89, "interface_energy_J_per_m2": 0.87, "rough_electron_barriers_at_the_semiconductors_upper_and_lower_faces_from_the_field_in_its_middle_eV": [0.52, 0.84], "k_mesh": [4, 4, 1], "largest_force_eV_per_angstrom": 0.047, "relaxation_settled": true, "thickest_mixed_layer_angstrom": 0.8, "contact_atoms": 45, "contact_atoms_over_3.6_angstrom_from_the_semiconductors": 27, "structure_from_the_learned_potential": {"lattice_angstrom": [[0.0, 6.18, 0.0], [-8.74, 0.0, 0.0], [-3.601, 0.743, 44.674]], "species": ["Si", "Si", "Sc", "Sc", "Sc", "Sc", "Si", "Si", "Si", "Sc", "Sc", "Sb", "Al", "Sb", "Sb", "Sb", "Al", "Al", "Sb", "Al", "Al", "Sb", "Sb", "Al", "Sb", "Al", "Al", "Al", "Sb", "Sb", "Al", "Al", "Sb", "Sb", "Al", "Al", "Sb", "Sb", "Al", "Al", "Sb", "Sb", "Al", "Al", "Sb", "Sb", "Al", "Al", "Sb", "Sb", "Al", "Al", "Sb", "Sb", "Al", "Sb", "Sb", "Al", "Al", "Al", "Sb", "Sb", "Sb", "Sb", "Al", "Sc", "Sc", "Al", "Si", "Sc", "Sc", "Si", "Sc", "Sc", "Si", "Si", "Si", "Si", "Sc", "Sc", "Sc", "Sc", "Si", "Si", "Si", "Si", "Sc", "Sc", "Sc", "Sc", "Si", "Si", "Si", "Si", "Sc", "Sc", "Sc", "Sc", "Si", "Si"], "cartesian_positions_angstrom": [[-2.484, 2.914, -17.581], [-6.82, 5.972, -17.573], [-0.603, 4.861, -17.403], [-4.993, 1.783, -17.396], [-4.224, 4.887, -16.88], [-8.624, 1.704, -16.866], [-6.763, 3.749, -16.766], [-2.468, 0.756, -16.639], [-8.211, 3.489, -14.891], [-2.179, 2.905, -14.806], [-6.649, 5.938, -14.752], [-0.818, 5.686, -14.513], [-5.849, 2.696, -14.53], [-4.21, 4.704, -13.95], [-6.481, 1.482, -12.086], [-2.195, 1.767, -12.062], [-0.086, 0.158, -11.944], [-4.232, 0.068, -11.792], [0.002, 4.628, -9.884], [-6.554, 3.09, -9.897], [-2.19, 3.104, -9.797], [-4.366, 4.616, -9.724], [-6.57, 1.567, -7.682], [-8.724, 6.162, -7.664], [-2.164, 1.531, -7.645], [-4.385, 0.037, -7.6], [-2.185, 3.09, -5.463], [-6.555, 3.09, -5.463], [-4.37, 4.635, -5.463], [0.0, 4.635, -5.463], [0.0, 0.0, -3.278], [-4.37, 0.0, -3.278], [-2.185, 1.545, -3.278], [-6.555, 1.545, -3.278], [-6.555, 3.09, -1.092], [-2.185, 3.09, -1.092], [0.0, 4.635, -1.092], [-4.37, 4.635, -1.092], [-4.37, 0.0, 1.092], [0.0, 0.0, 1.092], [-6.555, 1.545, 1.092], [-2.185, 1.545, 1.092], [-2.185, 3.09, 3.278], [-6.555, 3.09, 3.278], [-4.37, 4.635, 3.278], [0.0, 4.635, 3.278], [0.0, 0.0, 5.463], [-4.37, 0.0, 5.463], [-2.185, 1.545, 5.463], [-6.555, 1.545, 5.463], [-6.57, 3.106, 7.605], [-2.186, 3.093, 7.636], [-4.377, 4.627, 7.662], [-0.005, 4.641, 7.683], [-4.407, 0.017, 9.813], [-2.186, 1.489, 9.801], [-6.566, 1.592, 9.805], [-8.711, 6.194, 9.859], [-2.251, 3.088, 11.902], [-6.55, 3.207, 11.928], [-4.333, 4.773, 12.082], [-0.099, 4.666, 12.1], [-6.4, 1.028, 13.587], [-2.092, 1.81, 14.304], [-0.036, 0.03, 14.386], [-4.664, 3.138, 14.406], [-8.25, 3.122, 14.701], [-4.114, 6.025, 15.115], [-8.452, 5.176, 16.589], [-6.57, 0.986, 16.682], [-2.293, 4.057, 16.706], [-4.134, 2.149, 16.816], [-1.483, 0.99, 17.332], [-5.849, 4.116, 17.384], [-8.335, 2.939, 17.462], [-3.963, 6.097, 17.632], [-1.347, 3.236, 19.181], [-5.742, 0.164, 19.257], [-8.261, 5.243, 19.363], [-3.883, 2.151, 19.459], [-3.051, 5.229, 20.022], [-7.44, 2.167, 19.99], [-1.22, 1.062, 20.131], [-5.602, 4.162, 20.165], [-2.921, 1.31, 21.855], [-7.306, 4.41, 21.842], [-1.086, 3.31, 21.98], [-5.458, 0.224, 22.02], [-4.63, 3.32, 22.622], [-0.266, 0.232, 22.603], [-2.788, 5.312, 22.771], [-7.161, 2.225, 22.775], [-4.485, 5.574, 24.474], [-0.118, 2.483, 24.467], [-2.647, 1.388, 24.617], [-7.02, 4.482, 24.607], [-6.186, 1.392, 25.253], [-1.83, 4.473, 25.192], [-4.361, 3.392, 25.377], [-8.737, 0.298, 25.365]]}, "structure_relaxed_in_r2scan": {"lattice_angstrom": [[0.0, 6.18, 0.0], [-8.74, 0.0, 0.0], [-3.644, 0.733, 44.72]], "species": ["Si", "Si", "Sc", "Sc", "Sc", "Sc", "Si", "Si", "Si", "Sc", "Sc", "Sb", "Al", "Sb", "Sb", "Sb", "Al", "Al", "Sb", "Al", "Al", "Sb", "Sb", "Al", "Sb", "Al", "Al", "Al", "Sb", "Sb", "Al", "Al", "Sb", "Sb", "Al", "Al", "Sb", "Sb", "Al", "Al", "Sb", "Sb", "Al", "Al", "Sb", "Sb", "Al", "Al", "Sb", "Sb", "Al", "Al", "Sb", "Sb", "Al", "Sb", "Sb", "Al", "Al", "Al", "Sb", "Sb", "Sb", "Sb", "Al", "Sc", "Sc", "Al", "Si", "Sc", "Sc", "Si", "Sc", "Sc", "Si", "Si", "Si", "Si", "Sc", "Sc", "Sc", "Sc", "Si", "Si", "Si", "Si", "Sc", "Sc", "Sc", "Sc", "Si", "Si", "Si", "Si", "Sc", "Sc", "Sc", "Sc", "Si", "Si"], "cartesian_positions_angstrom": [[-2.48, 2.918, -17.583], [-6.83, 5.981, -17.597], [-0.58, 4.849, -17.421], [-4.979, 1.769, -17.402], [-4.214, 4.896, -16.902], [-8.62, 1.714, -16.867], [-6.74, 3.778, -16.76], [-2.47, 0.782, -16.624], [-8.223, 3.496, -14.898], [-2.193, 2.896, -14.814], [-6.662, 5.906, -14.826], [-0.804, 5.679, -14.487], [-5.878, 2.654, -14.56], [-4.243, 4.657, -13.958], [-6.479, 1.488, -12.068], [-2.2, 1.761, -12.036], [-0.077, 0.175, -11.942], [-4.246, 0.046, -11.834], [0.001, 4.636, -9.887], [-6.553, 3.095, -9.893], [-2.194, 3.116, -9.782], [-4.372, 4.629, -9.734], [-6.571, 1.57, -7.67], [-8.724, 6.163, -7.672], [-2.169, 1.53, -7.632], [-4.387, 0.033, -7.611], [-2.185, 3.09, -5.463], [-6.555, 3.09, -5.463], [-4.37, 4.635, -5.463], [0.0, 4.635, -5.463], [0.0, 0.0, -3.278], [-4.37, 0.0, -3.278], [-2.185, 1.545, -3.278], [-6.555, 1.545, -3.278], [-6.555, 3.09, -1.092], [-2.185, 3.09, -1.092], [0.0, 4.635, -1.092], [-4.37, 4.635, -1.092], [-4.37, 0.0, 1.092], [0.0, 0.0, 1.092], [-6.555, 1.545, 1.092], [-2.185, 1.545, 1.092], [-2.185, 3.09, 3.278], [-6.555, 3.09, 3.278], [-4.37, 4.635, 3.278], [0.0, 4.635, 3.278], [0.0, 0.0, 5.463], [-4.37, 0.0, 5.463], [-2.185, 1.545, 5.463], [-6.555, 1.545, 5.463], [-6.565, 3.105, 7.609], [-2.188, 3.087, 7.644], [-4.375, 4.633, 7.639], [-0.007, 4.64, 7.666], [-4.4, 0.002, 9.811], [-2.189, 1.503, 9.802], [-6.562, 1.586, 9.788], [-8.714, 6.203, 9.842], [-2.229, 3.094, 11.916], [-6.564, 3.17, 11.932], [-4.355, 4.745, 12.053], [-0.093, 4.697, 12.085], [-6.344, 1.016, 13.587], [-2.052, 1.816, 14.268], [0.014, 0.04, 14.399], [-4.63, 3.113, 14.409], [-8.232, 3.126, 14.722], [-4.067, 5.978, 15.182], [-8.455, 5.175, 16.574], [-6.534, 0.986, 16.676], [-2.278, 4.068, 16.724], [-4.125, 2.136, 16.804], [-1.475, 1.009, 17.312], [-5.841, 4.138, 17.39], [-8.314, 2.946, 17.463], [-3.96, 6.109, 17.668], [-1.367, 3.249, 19.2], [-5.759, 0.171, 19.283], [-8.25, 5.227, 19.358], [-3.878, 2.133, 19.457], [-3.062, 5.254, 20.045], [-7.452, 2.188, 20.003], [-1.208, 1.064, 20.137], [-5.594, 4.168, 20.178], [-2.938, 1.314, 21.868], [-7.321, 4.41, 21.856], [-1.07, 3.293, 21.99], [-5.452, 0.206, 22.028], [-4.665, 3.343, 22.661], [-0.299, 0.257, 22.629], [-2.795, 5.316, 22.796], [-7.167, 2.226, 22.797], [-4.513, 5.58, 24.505], [-0.147, 2.489, 24.488], [-2.654, 1.371, 24.633], [-7.026, 4.464, 24.63], [-6.214, 1.412, 25.308], [-1.856, 4.485, 25.238], [-4.362, 3.386, 25.407], [-8.736, 0.296, 25.388]]}}], "notes_on_the_results": {"notes": ["in cell 3 the two interfaces together are rich in the semiconductor's anions, as the search could choose among a face's endings and add atoms; a real contact with fewer to draw on could have another barrier", "the search could add or remove atoms at the chemical potentials given, as if from a reservoir, and the interface energy includes what that gained; had the two crystals been their only source, with pure elements left over, the same cells would give 1.45 J/m², or less if those elements reacted in turn"]}, "run_times": ["structure search with the learned potential PET-MAD, 5 runs (94 to 135 atoms): 495 to 935 s each on 16 vCPUs (AMD EPYC).", "r²SCAN relaxation in our DFT code, 4 runs (100 to 135 atoms): 65 to 116 s each on 16 vCPUs (Intel Xeon).", "r²SCAN single point in our DFT code (135 atoms): 775 s on 16 vCPUs (Intel Xeon).", "r²SCAN single point in our DFT code, 3 runs (100 to 133 atoms): 86 to 218 s each on 16 vCPUs (Intel Xeon)."]}